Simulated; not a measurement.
{"formula": "CsRb2CrCl6", "space_group": "P2_1/c", "property": "orbital make-up of the electronic states", "method": {"name": "r²SCAN+U+rVV10 (U = 1 eV on Cr), with Löwdin's projections of the states", "program": "our DFT code", "known_error": "In our tests on eleven compounds of Cr to Ni, VASP's U, which acts on other orbitals than our DFT code's, gave the d states 1 to 9 points more of the valence edge, in one made the lowest empty state another band's, and moved the d states' centre up by up to 0.4 eV and the anion's p down by up to 0.6 in the five where those were compared, while another choice of orbitals often changes a share by 10 to 60% of itself."}, "notes": ["Our DFT code projects the states on free atoms' orbitals, made orthogonal by Löwdin's method, and our own script averages over energy, so counts and shares are approximate.", "A shell's centre is the mean energy of the middle 80% of its filled states, over all its element's atoms, and its marks are the means around their 10% and 90% points. Its count includes its share of the bonds, so a formally empty shell has one too.", "Energies are from the valence-band top, and states are counted down to −17 eV. A shell may have gaps between its marks, so its centre is a mean and needn't be a level. Weight in a distant band can pull a mark far out, and the centre too.", "The U lowers the filled states of the shell that it acts on and raises the empty ones, so these figures depend on its size.", "The shares of the highest filled and the lowest empty state are means over any states that are degenerate with them. Those within 0.3 eV can differ, since a flatter band nearby can outweigh that state.", "The rest of the states lies in shells that aren't named, such as most elements' outer s, or in no orbital, as between the atoms. Most metals' empty p shells aren't projected on, so their neighbours' counts and shares take in part of that weight.", "The empty d shell of Cs isn't projected on, so the other atoms' shares take in part of that weight.", "These states are calculated without spin–orbit coupling, which would split Cs 5p and Rb 4p.", "The remaining notes are on the crystal's structure and ground state.", "In our tests on five chlorides and bromides, the gap in r²SCAN with a U was up to 1.5 eV too narrow.", "r²SCAN+U+rVV10 can choose the wrong magnetic order, or give one to a crystal that really has none."], "caution": "The crystal's structure or ground state is in some doubt; see the notes after the results.", "structure": {"cell": {"a": 7.378, "b": 8.065, "c": 13.129, "beta": 126.83}, "sites": [["Cs", "2a", 0, 0, 0], ["Rb", "4e", 0.2778, 0.0741, 0.7461], ["Cr", "2d", 0.5, 0, 0.5], ["Cl", "4e", 0.1703, 0.0608, 0.2949], ["Cl", "4e", 0.2794, 0.6541, 0.0429], ["Cl", "4e", 0.4412, 0.246, 0.5779]], "relaxed_in": "r²SCAN+U+rVV10 (U = 1 eV on Cr)", "starting_structure": "a calculated one from the Alexandria database"}, "values": {"filled_shells": {"Cs 5p": {"electrons_per_atom": 6.0, "centre_eV": -6.36, "lower_mark_eV": -6.4, "upper_mark_eV": -5.9}, "Rb 4p": {"electrons_per_atom": 6.0, "centre_eV": -8.67, "lower_mark_eV": -8.7, "upper_mark_eV": -8.6}, "Cr 3d": {"electrons_per_atom": 4.4, "centre_eV": -1.71, "lower_mark_eV": -3.8, "upper_mark_eV": -0.1}, "Cl 3p": {"electrons_per_atom": 5.6, "centre_eV": -1.25, "lower_mark_eV": -2.6, "upper_mark_eV": -0.2}}, "shares_within_0.3_eV_of_the_valence_band_top_percent": {"Cl 3p": 77, "Cr 3d": 20, "the rest": 2}, "shares_within_0.3_eV_of_the_conduction_band_bottom_percent": {"Cr 3d": 61, "Cl 3p": 31, "the rest": 8}, "shares_of_the_highest_filled_state_percent": {"Cl 3p": 66, "Cr 3d": 32, "the rest": 2}, "shares_of_the_lowest_empty_state_percent": {"Cr 3d": 63, "Cl 3p": 30, "the rest": 8}, "other_spins_edge_below_the_valence_band_top_eV": 0.05, "other_spins_edge_above_the_conduction_band_bottom_eV": 1.33, "top_and_bottom_have_opposite_spins": false}, "ground_state": {"method": "r²SCAN+U+rVV10", "program": "our DFT code", "energy_above_hull_meV_per_atom": 45, "magnetic_order": "ferromagnetic", "kind_of_order_is_decided_in_this_method": false}, "notes_on_the_results": {"notes": ["The highest energy at which Cs 5p holds most of the states is −6.29 eV, and the next band begins 2.85 eV above that. The highest energy at which Rb 4p holds most of the states is −8.59 eV, and the next band begins 2.15 eV above that.", "The remaining notes are on the crystal's structure and ground state.", "The magnetic order is undecided, since the lowest states are too close to rank with confidence. The spins lie 7.4 Å or more apart and hardly couple, so they would be paramagnetic at all but the lowest temperatures."]}, "run_times": {"this_property": ["Our DFT code, r²SCAN+U+rVV10 single point with density of states (20 atoms, 36 k-points, 336-point k-mesh for the density of states, spin-polarised): 3.1 min on 16 vCPUs (Intel Xeon)."]}}